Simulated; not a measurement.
{"material": "bilayer VBr₂", "family": "bilayers of layered halides, oxides and other crystals", "design": {"layer": "VBr2"}, "joint": "bilayer VBr₂", "method": "Two layers in vacuum, at 0 K, with their atoms and lattice relaxed in r²SCAN+rVV10 (PAW, 500 eV, and 700 eV for the lattice). They are also pressed up to 1.2 Å closer and relaxed again, and the lower minimum is kept. Stiffnesses are those between the layers' centres of mass, with each plane of atoms free to move as a whole, and that for shear is the mean of two directions. The parted layers keep the joint's lattice. Where a crystal has two unlike gaps that alternate, only one is calculated. What is given for one layer is the bottom one's, and the top one may differ. A gap under 0.05 eV is given as 0. None is given unless r²SCAN+rVV10's runs agree in each atom's moment and in the direct gap at the zone's centre, and HSE06 keeps the atoms' spins. The starting order of the spins was picked from collinear starts in one layer, in three cells of twice the area, by single points in r²SCAN+rVV10. It needn't be the lowest, or the real crystal's. Another order replaces parallel spins, and a larger cell the layer's own, only if it is over 10 meV lower for each magnetic atom. No other spin state of the atoms, noncollinear order, order between the layers, stacking or charge-density wave is sought. The band gaps weren't checked against measurements.", "check_against_measurements": {"summary": "The gap was compared with those of 43 bulk crystals (Crystallography Open Database), 36 of them with halogens outermost. On the 40 that gave a value it was 0.02 Å too wide on average, and 0.11 Å off in a change between two of them, against 1.0 Å for predicting none. Only three had gaps under 2 Å, which came out about 0.16 Å too narrow, and without them the error is 0.09 Å against 0.46. All but one had at most 8 atoms in a layer's cell, as only half of the list does. The comparison leaves out hydroxides, which are unchecked, and five layers with pnictogens outermost that had been compared earlier, one of which was 1.1 Å wider than its bulk crystal. The stiffnesses were compared with 13 crystals' each, nearly all from a bulk crystal's elastic constants or vibrations, which needn't be a bilayer's. A change in the shear stiffness was off by a factor of 2.3, against 2.7 for predicting none, and one in the normal stiffness by a factor of 2.6, which is no better than predicting none. Without that same pnictogen the factors are 1.5 and 1.9. The work of separation is unchecked.", "properties": {"gap between the layers": {"bar": "met", "least_change_taken_as_resolved": "0.35 Å"}}, "failed": {"normal stiffness": "an error in a change of 0.96 in the logarithm, against a bar of 0.25 and 0.88 for predicting no change"}}, "caution": "Some of these results are doubtful; see the notes after them.", "start": "The layers began as they lie in a library's structure of the crystal, in space group 164, which a learned potential had relaxed, or had left as listed if it hardly moved it. Their gap began at 3.59 Å. Once relaxed, they were pressed 1.2 Å closer and relaxed again, which led to the same energy, within 0.002 J/m².", "spins": "In one layer as it began, parallel spins gave a lower energy than none, in r²SCAN+rVV10. Each layer of the joint began with 1 of its 2 magnetic atoms reversed, in a cell of twice the area. In the relaxed bilayer the magnetic atoms' moments, by Hirshfeld's division, have sizes of 2.67 μB on V. The cell's net moment is 0.00 μB.", "k_mesh": [9, 14], "values": {"normal_stiffness_GPa_per_nm": 43.2, "breathing_mode_per_cm": 29.0, "breathing_mode_share_of_rigid_motion": 1.0, "shear_stiffness_GPa_per_nm": 10.5, "shear_modes_per_cm": [14.1, 14.6], "gap_between_outermost_nuclei_angstrom": 3.242, "nearest_atoms": "Br–Br", "nearest_distance_angstrom": 3.89, "work_of_separation_J_per_m2": 0.21, "rigid_pull_angstrom_and_J_per_m2": [[-0.359, 0.0432], [-0.179, 0.0088], [0.001, 0.0], [0.181, 0.0062], [0.361, 0.0204], [0.541, 0.0381], [0.721, 0.0567], [0.901, 0.0746], [1.081, 0.091]], "one_layer_as_it_lies_in_the_joint": {"method": "HSE06 without spin–orbit coupling", "band_gap_eV": 4.08}, "bilayer": {"method": "HSE06 without spin–orbit coupling", "band_gap_eV": 4.0}}, "structure_before_relaxing": {"lattice_angstrom": [[6.6847, 0.0, 0.0], [0.0, 3.8594, 0.0], [0.0, 0.0, 25.92]], "symbols": ["V", "Br", "Br", "V", "Br", "Br", "V", "Br", "Br", "V", "Br", "Br"], "positions_angstrom": [[0.0, 0.0, 9.727], [2.228, 0.0, 8.291], [1.114, 1.93, 11.163], [3.342, 1.93, 9.727], [5.571, 1.93, 8.291], [4.456, 0.0, 11.163], [0.0, 0.0, 16.193], [2.228, 0.0, 14.757], [1.114, 1.93, 17.629], [3.342, 1.93, 16.193], [5.571, 1.93, 14.757], [4.456, 0.0, 17.629]], "layer": [0, 0, 0, 0, 0, 0, 1, 1, 1, 1, 1, 1], "starting_moments_muB": [2.0, 0.0, 0.0, -2.0, 0.0, 0.0, 2.0, 0.0, 0.0, -2.0, 0.0, 0.0]}, "structure": {"lattice_angstrom": [[6.4033, 0.0, 0.0], [0.0, 3.7873, 0.0], [0.0, 0.0, 25.92]], "symbols": ["V", "Br", "Br", "V", "Br", "Br", "V", "Br", "Br", "V", "Br", "Br"], "positions_angstrom": [[0.026, 0.0, 9.838], [2.184, 0.0, 8.334], [1.071, 1.894, 11.339], [3.228, 1.894, 9.838], [5.385, 1.894, 8.334], [4.273, 0.0, 11.339], [-0.026, 0.0, 16.081], [2.131, 0.0, 14.58], [1.018, 1.894, 17.585], [3.175, 1.894, 16.081], [5.332, 1.894, 14.58], [4.22, 0.0, 17.585]], "layer": [0, 0, 0, 0, 0, 0, 1, 1, 1, 1, 1, 1], "moments_muB": [2.67, -0.03, 0.04, -2.67, 0.03, -0.04, 2.67, -0.04, 0.03, -2.67, 0.04, -0.03]}, "notes_on_the_results": {"warnings": ["The band gaps are those of this static order of the spins, and the bilayer's can depend strongly on the order between its layers. r²SCAN and HSE06 can give ordered moments, and with them a gap, to a crystal that is really a metal."]}, "run_times": ["r²SCAN+rVV10 single points (3 atoms): 7 s on 4 vCPUs (Intel Xeon).", "r²SCAN+rVV10 single points (3 atoms): 15 s on 16 vCPUs (Intel Xeon).", "r²SCAN+rVV10 relaxation of the lattice in the DFT code, 2 runs (12 atoms): 46 to 90 s each on 32 vCPUs (AMD EPYC, Intel Xeon).", "r²SCAN+rVV10 relaxation, 3 runs (6 to 12 atoms): 12 to 17 s each on 32 vCPUs (Intel Xeon).", "r²SCAN+rVV10 single points, 23 runs (12 atoms): 11 to 65 s each on 32 vCPUs (AMD EPYC, Intel Xeon).", "r²SCAN+rVV10 and HSE06 band edges, 2 runs (6 to 12 atoms): 69 to 109 s each on 16 vCPUs (AMD EPYC, Intel Xeon)."]}